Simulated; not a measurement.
{"material": "Fm-3m Pd(111) on Fd-3m ZrMo₂(111)", "family": "joints between two conductors", "design": {"substrate": "ZrMo2", "film": "Pd", "fit": 1}, "method": "One abrupt interface between two stoichiometric slabs in vacuum, at 0 K, with the film strained to the substrate. Indices are on the axes of each space group's standard setting. Each crystal was relaxed beforehand in r²SCAN+rVV10 in VASP. The learned potential PET-MAD ranked its faces and endings, and with D3 chose the arrangement, and but for magnetic metals and some other magnets set the film's thinning and inner displacements and each slab's far face, which DFT holds as they are. r²SCAN+rVV10 in our DFT code (PAW, 480 eV, dipole correction) relaxed up to 6 Å on each side of the interface, and the same atoms of each slab alone, for up to three pairs of endings. The values are those of the pair with the highest work of separation less the cost of its two cuts, which is the potential's less what the bare slabs gain in DFT.", "check_against_measurements": {"summary": "The works were compared with published values for 30 pairs. The 6 pairs of solid elements, whose values rest on estimated surface energies, were 0.27 J/m² off (root mean square), but the 24 of a metal on a carbide, nitride or boride, mostly measured as liquid drops and then raised by 28% (the median by which the solid metals' calculated surface energies exceed their liquids' measured surface tensions), were 1.3 J/m² too high on average, and their differences hardly beat predicting none (1.15 against 1.26 J/m²). The work functions of 41 faces, nearly all of elements, were 0.31 eV off, and 0.11 eV too low on average. Works between other compounds, and the distance, are unchecked. About a fifth of the library was added after this comparison: most of its magnets, ordered alloys and semimetals, every crystal of over 24 atoms, and those with Pr, Nd or a noble gas.", "properties": {"work of separation": {"bar": "missed, with an error in a change of 1.18 J/m², against a bar of 0.45 and 1.44 for predicting no change", "least_change_taken_as_resolved": "1.45 J/m²"}, "contact potential": {"bar": "missed, with an error in a change of 0.41 eV, against a bar of 0.30 and 0.82 for predicting no change", "least_change_taken_as_resolved": "0.45 eV"}}}, "warnings": ["Nothing tests how far the two crystals would react in time, or whether this interface could be grown. Other faces, endings or oxygen contents can give very different values."], "substrate": {"formula": "ZrMo2", "space_group": "Fd-3m", "lattice_lengths_A": [7.587, 7.587, 7.587], "face": "(111)", "cells_in_the_ending": 1, "outer_planes_before_relaxing": "Mo₃, Zr at 1.6 Å, Mo at 2.2 Å, Zr at 2.7 Å", "on_the_relaxed_bare_face": "each element's outermost atom lies at a depth of 0.0 Å for Mo and 1.5 Å for Zr", "bare_work_function_eV": 4.73}, "film": {"formula": "Pd", "space_group": "Fm-3m", "lattice_lengths_A": [3.897, 3.897, 3.897], "face": "(111)", "cells_in_the_ending": 1, "outer_planes_before_relaxing": "Pd, Pd at 2.3 Å", "note": "The lattice lengths are the unstrained crystal's, and the bare levels the strained film's.", "bare_work_function_eV": 5.39}, "fit": "4 cells of Pd(111) on 1 of ZrMo₂(111), with [01-1] along [10-1], in 24.9 Å² and 42 atoms; the film is strained by −2.7% and −2.7% in the plane and +2.8% along its normal", "values": {"work_of_separation_J_per_m2": 5.21, "shortest_distance_across_A": 2.66, "contact_potential_eV": 0.66}, "standard_errors": {}, "definitions": {"work_of_separation_J_per_m2": "The energy to part the interface into two relaxed slabs, with the film still strained.", "shortest_distance_across_A": "The shortest distance between an atom of the substrate and one of the film.", "contact_potential_eV": "The film's work function less the substrate's, on the bare faces that join."}, "search": ["the learned potential PET-MAD, with D3's dispersion, relaxed 48 placings of 3 pairs of endings, and has a work of separation of 5.43 J/m² for this one", "ZrMo₂ ends, before relaxing and in one cell of its face, in Mo₃, Zr at 1.6 Å, Mo at 2.2 Å, Zr at 2.7 Å"], "other_endings": ["in the same DFT with ZrMo₂ ending in Zr, Mo at 0.5 Å, Zr at 1.1 Å, Mo₃ at 2.7 Å, which ranks 0.25 J/m² behind: contact potential +1.93 eV and work of separation 5.00 J/m², with a bare work function of 3.46 eV for ZrMo₂ and Pd–Zr nearest across (its joined cell's furthest atom, of Pd, moved 0.37 Å)", "in the same DFT with ZrMo₂ ending in Zr, Mo₃ at 1.6 Å, which ranks 1.03 J/m² behind: contact potential +2.42 eV and work of separation 4.29 J/m², with a bare work function of 2.97 eV for ZrMo₂ and Pd–Zr nearest across (its joined cell's furthest atom, of Pd, moved 2.14 Å; less sure, for a rearranged joined cell)"], "bonding": "shortest distance across 2.66 Å (Pd–Mo, the film's atom first); contacts within 1.17 times their covalent radii and 0.7 Å of both atoms' shortest: Pd–Mo 36.1 per nm² at 2.66–2.71 Å", "structure": {"cell_A": [[5.365, 0.0, 0.0], [-2.682, 4.646, 0.0], [0.0, 0.0, 38.4]], "symbols": "Zr Mo Zr Mo Mo Mo Zr Mo Zr Mo Mo Mo Zr Mo Zr Mo Mo Mo Pd Pd Pd Pd Pd Pd Pd Pd Pd Pd Pd Pd Pd Pd Pd Pd Pd Pd Pd Pd Pd Pd Pd Pd", "substrate_atoms": 18, "positions_from_the_learned_potential_A": [[2.69, 1.56, 6.75], [-2.68, 4.65, 7.22], [0.01, 3.1, 7.69], [4.03, 0.78, 9.29], [1.35, 0.78, 9.29], [2.69, 3.09, 9.29], [0.0, 3.1, 10.92], [2.68, 1.55, 11.45], [0.0, -0.0, 12.0], [1.34, 2.32, 13.64], [-1.34, 2.32, 13.64], [0.0, 4.64, 13.64], [-2.68, 4.64, 15.23], [0.0, 3.1, 15.8], [2.68, 1.55, 16.37], [-1.38, 3.89, 17.93], [1.39, 3.9, 17.93], [-0.0, 1.49, 17.93], [-2.66, 4.64, 31.65], [0.02, 1.54, 29.33], [0.02, 3.09, 27.04], [-2.67, 4.64, 24.76], [0.01, 1.54, 22.45], [4.01, 0.78, 20.12], [1.36, 2.32, 31.65], [1.36, 3.87, 29.33], [4.04, 0.77, 27.04], [1.35, 2.32, 24.75], [1.35, 3.87, 22.45], [0.01, 3.09, 20.11], [0.02, 4.64, 31.65], [2.7, 1.54, 29.33], [2.7, 3.09, 27.04], [0.01, 4.64, 24.75], [2.69, 1.54, 22.45], [1.37, 0.78, 20.11], [-1.32, 2.32, 31.65], [-1.32, 3.87, 29.33], [1.36, 0.77, 27.04], [-1.33, 2.32, 24.75], [-1.33, 3.87, 22.45], [2.69, 3.07, 20.11]], "relaxed_positions_A": [[2.69, 1.56, 6.75], [-2.68, 4.65, 7.22], [0.01, 3.1, 7.69], [4.03, 0.78, 9.29], [1.35, 0.78, 9.29], [2.69, 3.09, 9.29], [0.0, 3.1, 10.92], [2.68, 1.55, 11.45], [0.0, 0.0, 12.0], [1.35, 2.32, 13.65], [-1.35, 2.32, 13.65], [-0.0, 4.65, 13.65], [-2.69, 4.65, 15.27], [-0.0, 3.1, 15.79], [2.68, 1.55, 16.45], [-1.38, 3.89, 17.95], [1.37, 3.89, 17.96], [-0.0, 1.52, 17.96], [-2.69, 4.66, 31.71], [-0.01, 1.56, 29.39], [-0.01, 3.11, 27.1], [-2.67, 4.64, 24.8], [0.02, 1.54, 22.48], [4.02, 0.78, 20.13], [1.33, 2.33, 31.71], [1.33, 3.88, 29.39], [4.01, 0.78, 27.1], [1.36, 2.32, 24.79], [1.36, 3.86, 22.48], [0.0, 3.1, 20.15], [-0.01, 4.66, 31.71], [2.67, 1.56, 29.39], [2.67, 3.11, 27.1], [0.02, 4.64, 24.79], [2.7, 1.54, 22.48], [1.35, 0.78, 20.13], [-1.35, 2.33, 31.71], [-1.35, 3.88, 29.39], [1.33, 0.78, 27.1], [-1.33, 2.31, 24.79], [-1.32, 3.86, 22.48], [2.68, 3.08, 20.13]], "largest_force_eV_per_A": 0.029}, "run_times": ["structure search with the learned potential PET-MAD and D3 (42 atoms): 81 s on 16 vCPUs (AMD EPYC).", "r²SCAN+rVV10 relaxation of a slab in our DFT code, 7 runs (18 to 42 atoms): 45 to 225 s each on 16 vCPUs (AMD EPYC, Intel Xeon).", "r²SCAN+rVV10 single point of a slab in our DFT code, 7 runs (18 to 42 atoms): 20 to 199 s each on 16 vCPUs (AMD EPYC, Intel Xeon)."]}